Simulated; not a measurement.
{"formula": "K3Co2Br8", "space_group": "R-3m", "property": "band gap", "method": {"name": "HSE06, without phonons or spin–orbit coupling", "program": "dft", "known_error": "In our tests HSE06 left no gap in two magnets that are measured to have one of about 1 eV or more."}, "notes": ["The calculation keeps the crystal's symmetry, so it could miss a gap that needs orbitals or charges to order, or atoms to pair.", "The remaining notes are on the crystal's structure and ground state.", "r²SCAN+U+rVV10 can choose the wrong magnetic order, or give one to a crystal that really has none."], "caution": "The crystal's structure or ground state is in some doubt; see the notes after the results.", "values": {"band_gap_eV": 0.0, "sizes_of_the_largest_moments_within_atomic_spheres_μB": {"Co": 2.5}}, "structure": {"cell": {"a": 7.226, "c": 27.6}, "sites": [["K", "3a", 0, 0, 0], ["K", "6c", 0, 0, 0.2044], ["Co", "6c", 0, 0, 0.4035], ["Br", "6c", 0, 0, 0.3179], ["Br", "18h", 0.1587, 0.8413, 0.1034]], "relaxed_in": "r²SCAN+U+rVV10 (U = 2.3 eV on Co)", "starting_structure": "a calculated one from the Alexandria database"}, "ground_state": {"method": "r²SCAN+U+rVV10", "program": "dft", "energy_above_hull_meV_per_atom": 85, "band_gap_eV": 0.0, "magnetic_order": "antiferromagnetic", "kind_of_order_is_decided_in_this_method": false}, "notes_on_the_results": {"notes": ["The remaining notes are on the crystal's structure and ground state.", "The magnetic order is undecided, since the lowest states are too close to rank with confidence.", "The crystal comes out as a metal with its U, which suits insulators: a U favours moments, and an order of charges or orbitals that would open a gap can be missed."]}, "run_times": {"this_property": ["HSE06 single point with band energies, 2 runs (26 atoms, 25 k-points, bands at 6 k-points, spin-polarised): 2.9 to 3.1 min each on 32 vCPUs (Intel Xeon).", "PBEsol+U single point, 2 runs (26 atoms, 4 k-points, spin-polarised): 18 s each on 4 vCPUs (Intel Xeon).", "PBEsol+U search for the lowest filling of the orbitals (26 atoms, 4 k-points, spin-polarised, light settings): 91 s on 4 vCPUs (Intel Xeon).", "Together these used 3.3 vCPU-hours."]}}